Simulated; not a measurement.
{"formula": "BaCaCuSi3", "space_group": "Fmmm", "property": "optical response and colour of a metal", "method": {"name": "r²SCAN", "program": "dft", "known_error": "In our tests on 21 metals, its reflectance near 633 nm missed the measured one by 4 percentage points in the median, but by 19 to 28 in copper, TiN and AuAl₂, and in an earlier test by 38 in VN."}, "notes": ["The spectrum is that of independent particles, without local fields or spin–orbit coupling. The free electrons' damping isn't calculated, but taken as 0.1 eV. The transitions between bands are smeared by 0.1 eV, and their lifetimes, which would smooth peaks and dips, are left out.", "A reflectance is a flat surface's at normal incidence, and the colour is that of its mirror reflection in daylight. They and ε are means over polarisations. The film is free-standing and has that mean ε, and the sunlight is AM1.5G. The sphere is far smaller than the wavelength, and a value for a range is a mean over photon energy. The dip is the lowest clear local minimum from 390 to 750 nm, and its place is only rough."], "caution": "Some of these results are doubtful; see the notes after them.", "structure": {"cell": {"a": 8.159, "b": 9.39, "c": 14.376}, "sites": [["Ba", "8f", 0.25, 0.25, 0.25], ["Ca", "8h", 0, 0.2416, 0], ["Cu", "8i", 0, 0, 0.3354], ["Si", "8i", 0, 0, 0.1616], ["Si", "16n", 0.2441, 0, 0.419]], "relaxed_in": "r²SCAN", "starting_structure": "a calculated one from the Open Quantum Materials Database"}, "values": {"unscreened_plasma_energy_of_free_electrons_eV": null, "polarisation_of_plasmon_and_onset": "none, as they are those of the mean ε", "lowest_plasmon_eV": null, "interband_onset_eV": null, "reflectance_percent": {"450 nm": 41, "550 nm": 39, "633 nm": 38, "650 nm": 39}, "permittivity_at_633_nm": {"ε1": 8.5, "ε2": 12}, "dip_in_reflectance": {"wavelength_nm": 610, "reflectance_percent": 38}, "interband_ε2": {"0.5 eV": 9.6, "0.75 eV": 9.7, "1 eV": 20, "1.25 eV": 14, "1.5 eV": 13, "2 eV": 12, "3 eV": 13, "5 eV": 7.0}, "colour_CIELAB": {"L*": 69, "a*": -2, "b*": -2, "C*": 3}, "sunlight_absorbed_by_an_opaque_piece_percent": 58, "daylight_through_a_10_nm_film_percent": 33, "width_of_hyperbolic_range_eV": 0.0, "absorption_of_a_small_sphere_in_water_um2_per_um3": {"400 to 700 nm": 11, "700 to 1350 nm": 5.4}, "mean_interband_ε2_from_800_to_2500_nm": 14}, "ground_state": {"method": "r²SCAN", "program": "dft", "energy_above_hull_meV_per_atom": 49, "magnetic_order": "none"}, "notes_on_the_results": {"notes": ["In this method it is a semimetal, whose few free carriers depend on how the Fermi level is smeared. Their plasma energy comes out about 1.5 eV (2.1 along a, 1.1 along b and 1.0 along c), which is too rough to count as a value, and the plasmon gets none either.", "Up to 8 eV, the mean ε₂ of the transitions between bands has local peaks of 21 at 1.0 eV and 16 at 3.3 eV. It is already over 1 at 0.3 eV, the lowest energy that is looked at, so no onset is given.", "At 633 nm, by axis, ε is 8.8 + 16i along a, 7.4 + 5.0i along b and 9.3 + 15i along c. Depending on the polarisation, it reflects 45% along a, 27% along b and 44% along c, a contrast of 18 points.", "The absorption of a small sphere of it in water has no strong, clear peak between 0.5 and 5 eV, but rises to 70 μm² per μm³ by 5 eV. The sphere's plasmon needs ε₁ near −3.5 and a small ε₂.", "From 3.35 eV to 5.75 eV, ε₁ is negative for one polarisation and positive for another, and that is the widest of several such stretches. But to count as hyperbolic it has to be larger in size than ε₂ in both, and no such range is 0.05 eV wide. Within that stretch it comes nearest at 4.00 eV, where ε is −2.5 + 10i along a, 5.4 + 9.2i along b and −4.0 + 11i along c."]}, "run_times": {"this_property": ["r²SCAN single point with independent-particle optics (12 atoms, 243 k-points, 150 bands, k·p interpolation between the k-points): 3.1 min on 4 vCPUs (AMD EPYC)."]}}